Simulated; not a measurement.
{"formula": "K3Ce(PO4)2", "space_group": "P2_1/m", "property": "electronic permittivity and Born charges", "method": {"name": "HSE06 perturbation theory, with the ions held, on the structure from r²SCAN+U (U = 1 eV on Ce), in its magnetic order", "program": "dft", "known_error": "In our tests of HSE06 on 15 magnetic insulators, beside four in which it gave no value or didn't finish, the electronic permittivity was typically 6% from the measured one, and no crystal's mean error was much over 10%, except in two compounds of Eu, whose values were 20 and 51% too high."}, "notes": ["The indices and the reflectance, at normal incidence, hold well below the gap and above the vibrations, and the polarisability is by Clausius and Mossotti's relation. A single permittivity is a mean over directions, and the single index and the reflectance follow from the mean electronic permittivity. The principal indices are listed lowest first, and the birefringence is their spread.", "Tensors have x along a and y in the plane of a and b, and a Born tensor is that of the atom at its site's listed position, with a row for each direction of the field. An element's sites are numbered in the structure's order.", "The remaining notes are on the crystal's structure and ground state.", "In our tests on UO₂, CeO₂ and CeF₃, the gap in r²SCAN+U was about 1 to 3 eV too narrow (against the measured gaps in Chen and Kaltsoyannis, J. Phys. Chem. C 126, 11426, 2022; Lukens et al., Chemical Science, 2023; and Itoh et al., Journal of Luminescence, 2009).", "r²SCAN+U can choose the wrong magnetic order, or give one to a crystal that really has none."], "caution": "Some of these results are doubtful; see the notes after them.", "values": {"electronic_permittivity": 2.67, "refractive_index": 1.64, "principal_refractive_indices": [1.608, 1.648, 1.65], "birefringence": 0.043, "reflectance_below_the_gap": 0.058, "electronic_polarisability_Å3_per_formula_unit": 17.4, "electronic_permittivity_tensor": [[2.58, 0, 0.01], [0, 2.72, 0], [0.01, 0, 2.72]], "born_charges_e": [{"site": "K1", "mean": 1.25, "tensor": [[1.38, 0, 0.07], [0, 1.17, 0], [0.06, 0, 1.2]]}, {"site": "K2", "mean": 1.2, "tensor": [[1.19, 0, 0.01], [0, 1.19, 0], [0.03, 0, 1.21]]}, {"site": "K3", "mean": 1.22, "tensor": [[1.37, 0, 0.04], [0, 1.16, 0], [0.03, 0, 1.15]]}, {"site": "Ce", "mean": 4.08, "tensor": [[3.44, 0, 0.08], [0, 4.31, 0], [0.16, 0, 4.5]]}, {"site": "P1", "mean": 3.13, "tensor": [[2.54, 0, 0], [0, 3.53, 0], [-0.31, 0, 3.32]]}, {"site": "P2", "mean": 3.64, "tensor": [[3.39, 0, -0.02], [0, 3.79, 0], [0.1, 0, 3.75]]}, {"site": "O1", "mean": -1.7, "tensor": [[-1.59, 0, -0.19], [0, -1.24, 0], [-0.05, 0, -2.27]]}, {"site": "O2", "mean": -1.68, "tensor": [[-1.83, 0, 0.15], [0, -1.43, 0], [0.25, 0, -1.77]]}, {"site": "O3", "mean": -1.93, "tensor": [[-1.48, 0, 0.56], [0, -1.34, 0], [0.65, 0, -2.97]]}, {"site": "O4", "mean": -1.69, "tensor": [[-2.4, 0, 0.04], [0, -1.31, 0], [-0.01, 0, -1.36]]}, {"site": "O5", "mean": -1.78, "tensor": [[-1.46, 0.06, 0.05], [0.11, -2.34, 0.6], [0.05, 0.6, -1.56]]}, {"site": "O6", "mean": -1.98, "tensor": [[-1.55, 0.57, -0.42], [0.77, -2.58, 0.86], [-0.5, 0.78, -1.83]]}]}, "structure": {"cell": {"a": 7.457, "b": 5.662, "c": 9.615, "beta": 90.85}, "sites": [["K", "2e", 0.0089, 0.25, 0.1907], ["K", "2e", 0.3, 0.25, 0.9165], ["K", "2e", 0.8615, 0.25, 0.5939], ["Ce", "2e", 0.5086, 0.25, 0.2912], ["P", "2e", 0.3006, 0.25, 0.5743], ["P", "2e", 0.7382, 0.25, 0.9145], ["O", "2e", 0.2148, 0.25, 0.4268], ["O", "2e", 0.5059, 0.25, 0.5572], ["O", "2e", 0.6809, 0.25, 0.0687], ["O", "2e", 0.9415, 0.25, 0.901], ["O", "4f", 0.2423, 0.0271, 0.6546], ["O", "4f", 0.3414, 0.5275, 0.1578]], "relaxed_in": "r²SCAN+U (U = 1 eV on Ce)", "starting_structure": "a measured one from the Crystallography Open Database"}, "ground_state": {"method": "r²SCAN+U", "program": "dft", "energy_above_hull_meV_per_atom": 0, "magnetic_order": "ferromagnetic", "kind_of_order_is_decided_in_this_method": false}, "notes_on_the_results": {"notes": ["The structure's stability wasn't tested in HSE06. In r²SCAN+U a vibration at Γ is imaginary, at 46i cm⁻¹.", "The remaining notes are on the crystal's structure and ground state.", "The magnetic order is undecided, since the lowest states are too close to rank with confidence."]}, "run_times": {"this_property": ["HSE06 single point (28 atoms, 12 k-points, spin-polarised): 2.8 min on 16 vCPUs (AMD EPYC).", "HSE06 DFPT permittivity and Born charges with their ground state (28 atoms, 12 k-points, spin-polarised): 33 min on 32 vCPUs (AMD EPYC).", "Together these used 18 vCPU-hours."]}}